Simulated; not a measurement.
{"formula": "Sr2Ir2Al", "space_group": "C2/c", "property": "Bader charges", "method": {"name": "r²SCAN, with Bader's analysis of the density", "program": "our DFT code", "known_error": "In our tests on over 100 crystals, our DFT code's and VASP's mean charges of an element differed by 0.01 e in the median, and by about 0.3 e at most, in perchlorates, where our DFT code's match a calculation with all the electrons."}, "notes": ["A Bader charge is not an oxidation state: in a salt it's usually smaller, and in an alloy it also counts how the atoms share the space.", "Our own script averages the atoms' charges, and gives any maximum of the density on a bond between two like atoms of a non-metal or metalloid to those atoms.", "Electrons between the atoms, as in an electride, count as an atom's unless the density has a maximum there.", "The values leave out spin–orbit coupling."], "structure": {"cell": {"a": 10.106, "b": 6.116, "c": 7.603, "beta": 101.06}, "sites": [["Sr", "8f", 0.1468, 0.1329, 0.1402], ["Ir", "8f", 0.1371, 0.3543, 0.509], ["Al", "4e", 0, 0.5682, 0.25]], "relaxed_in": "r²SCAN", "starting_structure": "a calculated one from the Alexandria database"}, "values": {"mean_charges_e": {"Sr": 1.3, "Ir": -2.1, "Al": 1.6}, "mean_basin_volumes_Å3": {"Sr": 19.0, "Ir": 33.3, "Al": 10.7}}, "ground_state": {"method": "r²SCAN", "program": "our DFT code", "energy_above_hull_meV_per_atom": 39, "magnetic_order": "none"}, "run_times": {"this_property": ["Our DFT code, r²SCAN single point with Bader charges (10 atoms, 400 k-points): 15 s on 16 vCPUs (AMD EPYC)."]}}